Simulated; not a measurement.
{"film": "amorphous Ga–Zn oxide (Ga:Zn = 5:1)", "defect": "an oxygen vacancy", "method": "Plane-wave PAW DFT in VASP 6.6.1, with the potentials In_d, Ga_d_GW, Zn, O and H, at 450 eV, in a periodic amorphous cell of about 72 metal atoms, made self-consistent at the one k-point (¼, ¼, ¼). Each run begins with a rough one in PBEsol, which in a charged cell gives a BRMIX warning, as it starts from neutral atoms. Every run is a single point at a structure that r²SCAN relaxed in our DFT code, in a cell that a learned potential had quenched. A defect's structure is a minimum from a search about one site. It needn't be the lowest there, nor its charge the stable one. The cell has one defect for about 100 O, and a uniform background cancels any charge. Its O are matched to the perfect film's by the least movement, which also names any vacant site, and a distance from the defect is from the nearest of that site and its H. r²SCAN and LAK are meta-GGAs, and HSE06 is a screened hybrid. A quadrupole coupling, as NMR sees it, is C_Q = eQV_zz/h, where V_zz is the largest principal value in size of the electric field gradient at the nucleus, with the atoms at rest and no spin. η is that tensor's asymmetry, from 0 to 1, and near 1 the sign of C_Q means little. Q is 2.85783 for ²H, −25.58 for ¹⁷O, 772 for ¹¹⁵In, 107 for ⁷¹Ga and 122 for ⁶⁷Zn, in mb (Pyykkö, Mol. Phys. 116, 1328, 2018), the last good to 8%. The cores are frozen, so their polarisation is left out. The atoms described are any H, any hydroxyl's O, the nearest metal to any H on metal and, where electrons are trapped, the nearby metal or pair of metals whose spheres gain most s electrons in r²SCAN. Beside an H, those must also match the metals that hold the electrons in our DFT code. If that leaves no O or no metal, the most changed one is added, which is that within 4 Å whose 1s level the defect moves most, up or down. In, Ga and Zn count as bonded to O within 2.65, 2.35 and 2.5 Å, and to H within 2.45, 2.2 and 2.25, and H to O within 1.3.", "film's_making": "The film is modelled by 8 cubic, periodic and stoichiometric cells of 174 atoms, with no surface and no hydrogen of their own. A learned potential cooled each from a melt, at 10 K/ps from 1,900 to 700 K, at no pressure. r²SCAN relaxed the cells to zero pressure, though a cube keeps a shear stress of about 1 GPa, and aged them: it put a vacancy (neutral, and +2) or a proton at each O, or a hydride beside each metal atom, relaxed, undid that and relaxed again, and kept any form that was over 0.04 eV lower with no O–O or metal–metal bond. A wider search can still find lower ones. A sputtered or ALD film isn't made so, and its structure may differ.", "known_errors": "Against PySCF's r²SCAN with all electrons in 11 small molecules, the gradients at In, Ga and Zn were on average 10 to 12% too small with the usual potentials, and 2 to 4% with semicore ones, which free the next s and p shells. With either they were about 4% too small at O, and 3% too large at H. In four cells of amorphous InGaZnO₄, semicore potentials raised In's by 10%, Ga's by 9% and Zn's by 4%. No value here is corrected for that. In five defects' cells with the usual potentials, a cutoff of 600 eV or four k-points moved an element's in r²SCAN by under 1% on average. No larger cell was tried, and no second code has repeated a film.", "lab_check": "Against seven measured couplings of Zn, Ga and O in crystalline oxides and hydroxides, r²SCAN's median miss was 20%, which misses our bar of 15%, LAK's 20% and HSE06's 18%. r²SCAN's were 20 to 26% too small at three Ga, 43% at the one Zn, and up to 17% too large at three O. With semicore potentials, which we tried afterwards, its median miss was 18%. We found none at In or H, or in a film.", "series": "Quadrupole couplings: oxygen vacancies in amorphous Ga–Zn oxide (Ga:Zn = 5:1)", "cell": {"name": "cell 4, site 169", "atoms_with_no_defect": "Ga60 Zn12 O102", "side_Å": 12.78, "film's_density_g/cm³": 5.2}, "charge": "0", "metals_about_the_vacant_site_in_the_perfect_film": "Ga3", "atoms_within_4_Å_of_the_defect_or_described_below,_by_their_numbers_in_this_cell,_xyz_in_Å": "the vacant site: 0.00 0.00 0.00; Ga 46: 1.10 0.99 0.13; Ga 53: -1.29 0.86 0.22; O 132: -2.20 -0.78 0.52; O 120: 2.54 -0.01 -0.43; O 115: 1.36 1.00 2.07; Ga 37: -1.19 -2.35 0.84; O 78: -1.37 1.54 2.05; O 98: -0.47 -1.41 2.50; Ga 59: -0.21 0.37 3.04; O 127: 1.61 2.50 -0.91; O 129: -2.57 1.78 -0.73; O 172: -1.23 -3.00 -1.07; Ga 11: 2.94 0.64 -2.08; O 163: 0.21 -3.57 0.83; O 103: 1.56 1.11 -3.24; Zn 63: -3.66 0.10 -1.18; Ga 6: 2.61 -0.24 2.85; O 107: -2.82 -0.95 -2.60; O 87: 3.13 -1.59 1.85", "about_this_form": ["The perfect film here is a lower form of the cell, to which the search for this defect led."], "nuclei": [{"nucleus": "¹⁷O of atom 115", "is": "the most changed O within 4 Å", "neighbours_(and_how_many_O_each_metal_has)": "Ga at 1.93 Å (4 O), Ga at 1.95 Å (5 O), Ga at 1.95 Å (3 O), Zn at 2.37 Å (6 O)", "from_the_defect_Å": 2.67, "in_the_perfect_film": "Ga at 1.83 Å (4 O), Ga at 1.84 Å (5 O), Zn at 2.03 Å (5 O)", "moved_from_there_Å": 0.34, "in_the_perfect_film_in_r²SCAN": {"C_Q_MHz": 4.87, "η": 0.87}, "C_Q_MHz": {"r²SCAN": 2.44, "LAK": 2.36, "HSE06": 2.53}, "η": {"r²SCAN": 0.48, "LAK": 0.5, "HSE06": 0.47}}, {"nucleus": "⁷¹Ga of atom 53", "is": "a metal with a share of the trapped electrons", "neighbours": "O at 1.84, 1.90 and 1.96 Å; nearest metal Ga at 2.39 Å", "from_the_defect_Å": 1.56, "in_the_perfect_film": "O at 1.80, 1.86, 1.86 and 1.87 Å; nearest metal Zn at 2.78 Å", "moved_from_there_Å": 0.39, "s_electrons_gained_in_r²SCAN": 0.1, "in_the_perfect_film_in_r²SCAN": {"C_Q_MHz": -16.5, "η": 0.92}, "C_Q_MHz": {"r²SCAN": -26.6, "LAK": -27.7, "HSE06": -28.1}, "η": {"r²SCAN": 0.66, "LAK": 0.64, "HSE06": 0.64}}, {"nucleus": "⁷¹Ga of atom 46", "is": "a metal with a share of the trapped electrons", "neighbours": "O at 1.85, 1.90 and 1.95 Å; nearest metal Ga at 2.39 Å", "from_the_defect_Å": 1.49, "in_the_perfect_film": "O at 1.81, 1.83, 1.86 and 1.87 Å; nearest metal Ga at 2.96 Å", "moved_from_there_Å": 0.47, "s_electrons_gained_in_r²SCAN": 0.1, "in_the_perfect_film_in_r²SCAN": {"C_Q_MHz": -15.0, "η": 0.33}, "C_Q_MHz": {"r²SCAN": -28.4, "LAK": -29.3, "HSE06": -29.6}, "η": {"r²SCAN": 0.6, "LAK": 0.58, "HSE06": 0.6}}], "other_atoms_within_4_Å": {"columns": "the atom (and its neighbours), its distance from the defect in Å, C_Q in MHz in the perfect film in r²SCAN, the same here in r²SCAN, LAK and HSE06, and η here in r²SCAN", "rows": ["O 132 (Ga3Zn) 2.39 4.16 4.79 4.59 4.94 0.44", "O 120 (Ga3) 2.58 5.86 5.63 5.18 5.87 0.12", "Ga 37 (5 O) 2.77 -22.1 -32.1 -32.4 -33.4 0.84", "O 78 (Ga4) 2.90 3.20 2.41 2.30 2.49 0.82", "O 98 (Ga3) 2.91 6.39 6.22 5.86 6.42 0.27", "Ga 59 (5 O) 3.07 23.3 12.4 12.4 12.7 0.84", "O 127 (Ga2Zn) 3.10 4.68 4.49 4.22 4.62 0.41", "O 129 (Ga2Zn) 3.21 6.00 5.25 4.90 5.45 0.98", "O 172 (Ga3) 3.41 4.94 4.75 4.31 4.99 0.48", "Ga 11 (4 O) 3.66 -16.9 15.7 15.9 16.0 0.71", "O 163 (Ga3) 3.67 -4.87 4.89 4.53 5.09 0.78", "O 103 (Ga2Zn) 3.76 5.03 4.66 4.23 4.88 0.36", "Zn 63 (5 O) 3.84 -13.9 -11.0 -11.1 -11.2 0.58", "Ga 6 (4 O) 3.87 -33.0 -34.2 -34.3 -35.8 0.28", "O 107 (GaZn2) 3.95 5.14 4.94 4.51 5.12 0.68", "O 87 (Ga2) 3.97 -4.77 5.62 5.34 5.77 0.69"]}, "run_times": ["r²SCAN ground state, with core levels and field gradients, in VASP, 2 runs (173 to 174 atoms): 418 to 628 s each on 16 vCPUs (AMD EPYC, Intel Xeon).", "LAK ground state, with core levels and field gradients, in VASP (173 atoms): 653 s on 16 vCPUs (Intel Xeon).", "HSE06 ground state, with core levels and field gradients, in VASP (173 atoms): 4,488 s on 16 vCPUs (AMD EPYC)."]}